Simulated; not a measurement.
{"formula": "HfGaSn", "space_group": "Cmcm", "property": "Mössbauer parameters", "of": {"nucleus": "119Sn"}, "method": {"name": "r²SCAN", "program": "dft", "known_error": "In our tests its isomer shifts missed 27 measured ones by 0.12 mm/s on average, and its splittings were typically a quarter off, and too large for tin(II)."}, "notes": ["The parameters are for atoms at rest. Velocities are for the γ ray of 23.87 keV. The splitting has the sign of eQVzz, for the excited level's tabulated quadrupole moment Q of −132 mb (Stone, IAEA, INDC(NDS)-0833, 2021).", "The isomer shift is against CaSnO₃ or SnO₂, from the density at the nucleus by a straight line that is fitted to the measured shifts of 27 sites. How well it ranks similar crystals hasn't been tested.", "Spin–orbit coupling is left out, which can move the gradients at and beside Hf and Sn. In our tests it moved some heavy elements' by next to nothing, and Bi's in Bi₂Se₃ by over half.", "The remaining notes are on the crystal's structure and ground state.", "r²SCAN puts grey tin, the reference for Sn, about 0.1 eV per atom too far below white tin, the metal (against the real difference in Mehl et al., arXiv:2010.07168). So a metal's formation energy can be about 0.1 eV too high for each Sn atom, as our fit to measured intermetallics also finds, with a wide scatter. That changes its energy above the hull only where elemental Sn is a competing phase."], "structure": {"cell": {"a": 4.105, "b": 14.692, "c": 4}, "sites": [["Hf", "4c", 0, 0.0913, 0.25], ["Ga", "4c", 0, 0.4451, 0.25], ["Sn", "4c", 0, 0.7519, 0.25]], "relaxed_in": "r²SCAN", "starting_structure": "a calculated one from the Alexandria database"}, "values": {"sites": {"Sn": {"isomer_shift_mm_per_s": 1.89, "quadrupole_splitting_mm_per_s": 1.0, "Vzz_1e21_V_per_m2": -11.9, "asymmetry": 0.28, "Vzz_axis": "along b"}}}, "ground_state": {"method": "r²SCAN", "program": "dft", "energy_above_hull_meV_per_atom": 72, "magnetic_order": "none"}, "notes_on_the_results": {"notes": ["By Löwdin's projections, Sn's valence shell holds 1.29 s and 2.69 p electrons, of which the p orbital along the axis of Vzz holds 1.02 electrons, and the two across it 0.83 each on average. These counts move charge from anions to cations, so they compare only between sites with like neighbours, and to about 0.03 electron. In our tests an imbalance of under 0.2 electron followed the gradient poorly. In a few test crystals an s electron was worth about +3.6 mm/s of shift, and a p electron −0.4."]}, "run_times": {"this_property": ["r²SCAN single point with electric field gradients (6 atoms, 3,234 k-points): 20 s on 16 vCPUs (AMD EPYC).", "r²SCAN single point with electric field gradients (6 atoms, 1,584 k-points): 44 s on 4 vCPUs (AMD EPYC).", "r²SCAN single point (6 atoms, 792 k-points): 30 s on 4 vCPUs (AMD EPYC).", "Together these used 10 vCPU-minutes."]}}